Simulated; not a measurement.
{"formula": "Sr3AlSb3", "space_group": "Cmce", "property": "point defect", "of": {"defect": "C on Sb's site", "site": ["Sb", "8f", 0, 0.2125, 0.3929]}, "method": {"name": "r²SCAN+rVV10 supercell at one k-point, searched from several starting structures in PBEsol, corrected for its size, and set against HSE06's band edges", "program": "VASP 6.6.1, with our DFT code for the band edges and the permittivity, and pydefect 0.10.1 for the correction", "known_error": "Twenty-four acceptors' levels were 0.26 eV from measured ones on average, and mostly too deep; formation energies were 0.5 eV off for Schottky and Frenkel pairs, nearly all in halides, and a like calculation of neutral oxygen vacancies was 0.8 eV off."}, "notes": ["Only the nearest neighbours are listed, so longer bonds may be left out.", "The remaining notes are on the crystal's structure and ground state.", "Without spin–orbit coupling, a narrow gap in r²SCAN+rVV10 of a compound of Sb, Te, Hg or Tl can be too wide as well as too narrow.", "With spin–orbit coupling a gap in r²SCAN+rVV10 is usually too narrow, so it needn't be nearer the real one than the gap without."], "caution": "The crystal's structure or ground state is in some doubt; see the notes after the results.", "structure": {"cell": {"a": 20.421, "b": 6.906, "c": 13.524}, "sites": [["Sr", "8f", 0, 0.1888, 0.1466], ["Sr", "16g", 0.1758, 0.1968, 0.8703], ["Al", "8d", 0.4138, 0, 0], ["Sb", "8f", 0, 0.2125, 0.3929], ["Sb", "16g", 0.1605, 0.2115, 0.6223]], "relaxed_in": "r²SCAN+rVV10", "starting_structure": "a calculated one from the Materials Project"}, "values": {"host_band_gap_eV": 1.02, "stable_charges": [1, -1], "transition_levels": [{"charges": "+1/-1", "above_valence_band_eV": 0.15, "below_conduction_band_eV": 0.88}], "formation_energy_with_fermi_level_at_valence_band_top_eV": {"+1": 2.93, "-1": 3.22}, "formation_energy_with_fermi_level_in_mid_gap_eV": 2.71, "growth_for_these_energies": {"favours_the_defect": "most", "chemical_potentials_from_elements_at_0_K_eV": {"C": -0.53, "Sb": -1.0}, "in_equilibrium_with": ["solid Sr₁₁AlSb₉ (structure by analogy)", "solid Al₄C₃ from the Materials Project"]}}, "ground_state": {"method": "r²SCAN+rVV10", "program": "our DFT code", "energy_above_hull_meV_per_atom": 0, "magnetic_order": "none"}, "notes_on_the_results": {"notes": ["Charges from +1 to −1 were calculated, in a supercell of 56 atoms whose images lie 10.8 Å apart. There, at one k-point, VASP relaxed nine defect structures with PBEsol, and then, with r²SCAN+rVV10, the best at each charge that the defect held. A relaxation stops, often at its first step in the second functional, once it is predicted to gain under 4 meV more in the first or 8 meV in the second, and that gain is counted. One that runs out of steps may have up to 50 meV left. The size correction (after Kumagai and Oba) uses a static permittivity of 15.0 to 16.7 by axis. Of two sites it is on the one that is lowest at a charge of −1, by 1.21 eV in PBEsol. Its other charges were started only there, and on another site its levels may differ.", "Aligned by the mean electrostatic potential, HSE06's valence-band top lies 0.18 eV below r²SCAN+rVV10's, and its conduction-band bottom 0.07 eV above r²SCAN+rVV10's, whose gap is 0.77 eV with the supercell's settings. These values leave out spin–orbit coupling, which narrows the ground state's gap by 0.18 eV. Unless it is said below, a deep level stays put while those edges move, so its depth changes by that edge's shift.", "The level (+1/−1) takes more than one electron at once (negative U), and there the charge 0 lies 0.12 eV higher by a hydrogen-like estimate.", "At a charge of −1, it has 2 Al at 1.96 Å and 4 Sr at 2.75 to 3.70 Å, where Sb had 2 Al at 2.71 Å and 6 Sr at 3.33 to 3.66 Å, and lies 0.3 Å off the site, and 2 Sr atoms have moved 0.8 Å towards the defect's site. At a charge of +1, it has 2 Al at 1.89 Å and 2 Sr at 2.76 to 2.80 Å, where Sb had 2 Al at 2.71 Å and 6 Sr at 3.33 to 3.66 Å, and lies 1.8 Å off the site.", "The remaining notes are on the crystal's structure and ground state.", "The ground state's band edges weren't searched for again with spin–orbit coupling, so its gap with that may be too wide."]}, "run_times": {"this_property": ["Our DFT code, r²SCAN single point (28 atoms, 12 k-points): 20 s on 4 vCPUs (Intel Xeon).", "Our DFT code, r²SCAN single point (28 atoms, 48 k-points): 72 s on 16 vCPUs (Intel Xeon).", "Our DFT code, r²SCAN single point with band energies, 3 runs (28 atoms): from 20 s (45 k-points, bands at 4 k-points) to 64 s (45 k-points, bands at 49 k-points) on 16 vCPUs (Intel Xeon), summing to 1.9 min.", "Our DFT code, HSE06 single point (28 atoms, 6 k-points): 78 s on 32 vCPUs (Intel Xeon).", "Our DFT code, r²SCAN DFPT Γ-point phonons, permittivity and Born charges with their ground state (28 atoms, 45 k-points, 128-point k-mesh for the field's response in a reduced basis): 33 min on 32 vCPUs (Intel Xeon).", "pydefect, finite-size charge corrections, 16 runs: 2 to 3 s each on 4 vCPUs (AMD EPYC), summing to 42 s.", "Its runs, timed or not, include those on the perfect crystal, and any on an element, but not those behind its hull of competing phases."]}}